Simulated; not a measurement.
{"formula": "Sr3Pd2Au", "space_group": "Cmmm", "property": "Bader charges", "method": {"name": "r²SCAN, with Bader's analysis of the density", "program": "our DFT code", "known_error": "In our tests on over 100 crystals, our DFT code's and VASP's mean charges of an element differed by 0.01 e in the median, and by about 0.3 e at most, in perchlorates, where our DFT code's match a calculation with all the electrons."}, "notes": ["A Bader charge is not an oxidation state: in a salt it's usually smaller, and in an alloy it also counts how the atoms share the space.", "Our own script averages the atoms' charges, and gives any maximum of the density on a bond between two like atoms of a non-metal or metalloid to those atoms.", "Electrons between the atoms, as in an electride, count as an atom's unless the density has a maximum there.", "The values leave out spin–orbit coupling."], "values": {"mean_charges_e": {"Sr": 1.32, "Pd": -1.35, "Au": -1.27}, "mean_basin_volumes_Å3": {"Sr": 19.2, "Pd": 32.6, "Au": 34.2}}, "structure": {"cell": {"a": 5.301, "b": 15.796, "c": 3.753}, "sites": [["Sr", "2a", 0, 0, 0], ["Sr", "4i", 0, 0.3298, 0], ["Pd", "4j", 0, 0.1661, 0.5], ["Au", "2c", 0.5, 0, 0.5]], "relaxed_in": "r²SCAN", "starting_structure": "a calculated one from the Alexandria database"}, "ground_state": {"method": "r²SCAN", "program": "our DFT code", "energy_above_hull_meV_per_atom": 64, "magnetic_order": "none"}, "run_times": {"this_property": ["Our DFT code, r²SCAN single point with Bader charges (6 atoms, 560 k-points): 19 s on 4 vCPUs (AMD EPYC)."]}}